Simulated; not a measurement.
{"film": "RhAl", "face": "RhAl(110)", "precursor": "Rh(acac)(CO)2", "co_reactants": ["Al(N(CH3)2)3", "H2"], "abbreviations": {"Hacac": "acetylacetone (enol), C5H8O2", "acac": "acetylacetonate, C5H7O2"}, "about": "A calculated cycle of thermal atomic layer deposition (ALD), in growth on one face of the film itself, so it says nothing of nucleation on another material. Its values are calculated, and use a measurement only where they say so. The precursor and the process may never have been tried, and volatility wasn't calculated. * marks an adsorbed species, (g) a gas and (s) a solid. Formulas show which atoms are joined, and no multiple bonds.", "caveat": "In rev-vdW-DF2's tests of this slab with Cl, CO and an adatom, a finer k-mesh than the energies' moved an energy of adsorption by up to 0.04 eV (2.3%), a wider cell (where the site was the same) by 0.009 eV (0.5%), and more held layers by 0.06 eV (3.7%), where the percentages are of those energies' mean size.", "series": ["Thermal ALD on RhAl(110) with Al(N(CH3)2)3 and then H2, in which the metal's precursor changes", "Thermal ALD on RhAl(110) from Rh(acac)(CO)2, in which the co-reactant changes", "Thermal ALD from Rh(acac)(CO)2 and Al(N(CH3)2)3 and then H2, in which the film or its face changes"], "conditions": "Rh(acac)(CO)2 at 10 Pa for 2 s, then Al(N(CH3)2)3 at 100 Pa for 10 s, then H2 at 100 Pa for 10 s, each followed by 5 s in vacuum. Single Al(N(CH3)2)3 units are in equilibrium with larger molecules, which are taken to land as such units with no barrier.", "method": {"slab": "The slab was cut from the crystal at rev-vdW-DF2's lattice (a = 2.990 Å), and is 6.4 Å thick, with its lowest 50% of atoms held and Al and Rh outermost. In rev-vdW-DF2 it had the lowest surface energy of 8 endings of 5 low-index faces that aren't polar, each in its smallest cell, at chemical potentials midway between those of the film's equilibria with its two neighbouring solids.", "dft": "Plane-wave PAW DFT in our DFT code. Each adsorbed fragment and each step was calculated alone on a slab about 11 to 14 Å wide. Learned potentials proposed poses and paths, and rev-vdW-DF2 gave the structures and the adsorbates' harmonic vibrations. r²SCAN+rVV10, optB88-vdW and RPBE are single points on those. optB88-vdW is close kin to rev-vdW-DF2, so their agreement shows little. RPBE has no dispersion, and can leave a molecule unbound on those structures, which acts as a false barrier to its landing, so its kinetics means little for bulky precursors.", "network": "The steps were listed by rule: the loss of each ligand, the scissions of small fragments, chosen transfers of H and of ligands, and the ways to volatile products. A step outside that list may be faster. A metal complex or silane that any of our cycles doses is taken only in the pose in which it lands, even where a step makes it on the face. Some have a form that is lower by 0.2 to about 2 eV, so such a step can be far too slow. A larger ligand breaks down only by the one or two routes that a rough search with the learned potential PET-MAD found easiest, and takes H in one order. That choice matters: for one Ru precursor, adding other cycles' carbon fragments cut the growth 7 to 600 times, and the precursor's own deposition thousands of times. The co-reactant by itself runs on all this cycle's steps, which depend on the precursor's ligands, so its own deposit, and whether growth counts as self-limited, can differ greatly between cycles on one face.", "rates": "Harmonic transition-state theory, on the adsorbates' own modes less a saddle's lowest, with those under 50 cm⁻¹ raised to that, and ideal gases with their full entropy. There's no tunnelling, and equivalent paths count once. Diffusion and a molecule's landing in its adsorbed state are assumed to have no barrier. An atom joins or leaves a solid, with no barrier, as a bare adatom. On a flat face a lone one usually lies well above the solid, so the last ligand may leave more easily at a real step or island. A metal atom can also do so with one of the face's O, as at a kink, and in a further run with one halogen. Either can give etching, which may or may not be real. Where DFT's layers of a compound film's own elements, or of Al or Zn, gather into islands, atoms also pass straight between those and the solids, which can speed etching as well as growth, though a step's values are a lone adatom's. Other atoms first have to leave theirs.", "simulation": "Our own mean-field rate equations, with 15 sites a nm² and nothing fitted to measurements, ran from the clean face for up to 100 cycles. Residues can go on building up for thousands, so even a growth that isn't marked as still changing may later fall, or stop. By-products never return, one with a metal, Si or B but no C or H leaves no faster than its vapour pressure in that functional allows (where it isn't also a reactant, and the calculated solids and 100 Pa of O2 can make it up; RPBE's is often many powers of ten above the others', and can give false etching), and the face keeps its structure. In a cycle, residues stay on top and block the face, and a solid that their chemical potentials favour is only noted. The precursor was also run by itself, on the steps that all its cycles on this face share, and once more with its metal's carbides, nitrides, oxides and phosphides free to grow and one atomic layer of the film within reach. Any carbon of its own can also become graphite, with no barrier, in a third such run, and in no other. In those three its own O, and its N except on a nitride, are crowded as its other fragments are. No other solid has a surface of its own, so the model can miss the growth of an oxide that ends a real window. The cycles ended sooner only where they repeated exactly, or were very slow to integrate. Any others are marked as still changing if their deposit varied by over 5% plus 0.005 atoms a nm² in the last 30, unless they swing. A swing's mean can depend on the time steps. The metal and each calculated compound of the film's two elements can grow, with no barrier to nucleation or to mixing, though a bare metal atom reaches a compound only through its pure solid, and one atomic layer of the earlier film can react in each cycle, or in the whole of a reactant's run by itself. Many windows rest on that depth. Bare foreign adatoms that are under 1e-20 a site name no solid, unless the face also holds islands of them, or bare carbon chains.", "crowding": "A fragment's binding weakens as in DFT's layers of it, or of one with the same two or more atoms other than H, and steeply beyond the densest, which a small cell can make too sharp for a large ligand. Any other, and NH3, is raised by the layer's spreading pressure times its van der Waals footprint, and if it's volatile by at most its binding. Any attraction in DFT's layers is left out, unless single atoms gather into islands. A gas with a calculated vapour pressure counts as volatile above 1e-4 Pa, a sharp switch that can itself start or stop the growth. Only this cycle's own layers lend their curves, so another cycle on this face may crowd the same fragment differently. A molecule that may lie on top of the layer takes almost no room, so one that evaporates slowly can pile up past a layer. A metal complex's saddle is raised as its reactants are, and any other by the mean of its two sides. There are no hydrogen bonds between unlike species, so NH3 and H2O are hindered too much. In 5678 of our rev-vdW-DF2 calculations of a fragment or a saddle in a layer of another, made after this rule was chosen, the mean rise was 0.52 eV, and 0.80 eV by this rule, whose mean error was 0.50 eV (77% of the rises' mean size). 40% of those layers were of O, CO, Cl or F, and 75% on pure metals. A full layer can jam, since a step's products need their whole size in it, which can give a false lack of growth. Growth can be very sensitive to those sizes: making one residue 7% smaller cut one cycle's a hundredfold, and giving fragments that differ only in H their own sizes, in place of one, moved some onsets by over 200 K, in several functionals alike. The model also assumes that H crowds only H, that bare metal atoms crowd only each other, that a co-reactant's own O, N, halogen, Si, B, Al or Zn species crowd only each other (but for O beside a halide or oxide precursor), and that all the rest crowd each other. In DFT's layers those groups do crowd each other. The assumption stands in for a real layer's defects and for reactions on top of it, so the groups' amounts can add up to more than a real face holds. One further run has a single group. Where a layer was calculated in two cells, and its lone fragment binds more strongly in the wider one than in the narrower, that gain is left out, as is any smaller repulsion."}, "checks_against_measurements": ["This model missed our pass mark against published processes (70% of each outcome right, and temperatures within 50 K, better than guessing their median and 75% in order). So did an earlier version, whose cases guided its changes. It ran at its own doses, on flat faces, and is fitted to no case, but wasn't built blind to any. Growth counted, self-limited or not, at any temperature that the paper tried, unless one foreign solid stayed favoured. The figures are rev-vdW-DF2's. Its new cases are too few for a pass. Of 6 processes that grew the metal, it grew it in 3, but all of those are just old cases with one more dose. In 6 that grew an oxide or a nitride, it grew no metal, but nothing else either. For 7 precursors, its temperatures of decomposition were a mean 219 K from the published ones (42% of the absolute temperature; +162 K with its sign), or 120 K (23%; +40 K) if their carbon can become graphite, against 85 K for guessing their median. Many of the published ones are only upper bounds, and one is disputed. On the old cases, which are no test of the changes, it grew the metal in 19 of the 24 that did (RPBE in 4, and rev-vdW-DF2 in 2 if every adsorbate crowds every other), and wrongly in 3 of the 11 that didn't. It was off by 78 K (16%; +58 K) in 18 lowest reported temperatures of growth, against 47 K for guessing, and by 267 K (50%; +255 K) in 8 of decomposition, or 126 K (24%; +37 K) with graphite, against 86 K. Temperatures outside 50 to 650 °C count as those ends, and without graphite 9 of the 15 precursors didn't decompose below 650 °C. Most of the processes that grew the metal burn the ligands of Ru, Rh or Ir, and none confirms the model's growth from a chloride, or of a silicide or an aluminide.", "Against the tabulated enthalpies of 26 whole reactions of 12 precursors (halides, carbonyls and RuO₄), for each molecule of precursor, the mean absolute error was 1.57 eV (47% of the mean size) in rev-vdW-DF2, 1.59 (47%) in r²SCAN+rVV10, 1.94 (57%) in optB88-vdW and 1.76 (52%) in RPBE. Every one was too far uphill in every method, so the methods' spread doesn't show this error. VASP repeated three of them in all but RPBE, and was a further 0.05 to 0.36 eV uphill (2% to 13% of the error). In rev-vdW-DF2, 93 differences between them of over 0.3 eV (5.1 on average) were 15% off, and 95% had the right sign. So rev-vdW-DF2 missed our pass mark (0.5 eV and 15%). For 3 that burn two precursors' ligands, the mean absolute error was 5.53 eV (8.9% of the mean size) in rev-vdW-DF2, 4.46 (7.1%) in r²SCAN+rVV10, 5.67 (9.1%) in optB88-vdW and 4.88 (7.8%) in RPBE. So rev-vdW-DF2 missed our pass mark (the same).", "Against 15 barriers of small molecules on Ru, Rh, Ir and NiAl, derived from measurements (three are those of functionals that match molecular beams, one of them RPBE), the mean absolute error was 0.41 eV (46% of the mean size) in rev-vdW-DF2, 0.50 (55%) in r²SCAN+rVV10, 0.35 (39%) in optB88-vdW and 0.16 (18%) in RPBE. On average rev-vdW-DF2 put the 7 from the gas 0.56 eV (77%) too low, the 5 splittings on the surface 0.29 eV (31%) too low and the 3 recombinations 0.28 eV (22%) too high. In rev-vdW-DF2, 29 differences between them of over 0.2 eV (0.87 on average) were 58% off, and 86% had the right sign. So rev-vdW-DF2 missed our pass mark (0.2 eV and 25%, with differences under 50% off and 85% right in sign). RPBE met it. Trends between faces are barely tested. No measured case had a halogen, a precursor or a large ligand, or was on Mo or a silicide.", "Against 9 binding energies of H, O and small molecules on Ru, Rh and Ir, derived from measurements, the mean absolute error was 0.33 eV (29% of the mean size) in rev-vdW-DF2, 0.49 (43%) in r²SCAN+rVV10, 0.33 (29%) in optB88-vdW and 0.29 (25%) in RPBE. In rev-vdW-DF2, all of them were too strong. RPBE's error is mostly that of NH₃ and two alkanes, which it binds too weakly or not at all. In rev-vdW-DF2, 7 differences between them of over 0.2 eV (0.61 on average) were 25% off, and 100% had the right sign. So rev-vdW-DF2 missed our pass mark (0.2 eV and 25%, with differences under 50% off and 85% right in sign). Trends between faces are barely tested. No measured case had a halogen, a precursor or a large ligand, or was on Mo or a compound."], "this_network": {"fragments": 106, "steps": {"with a saddle": 162, "with an estimated top": 1}, "layers": 20}, "how_steps_are_given": "Each functional's list is the reaction energy and the barrier (electronic, in eV), and log10 of the rate constant per second at 200, 300 and 400 °C. All are for the bare face, and count from reactants that lie apart, so crowding changes them. A rate is the constant times each reactant's coverage, and a landing's is for one site at its dose's pressure. The bonds and the prefactor are rev-vdW-DF2's, and the prefactor goes with the electronic barrier at 300 °C. The lists of fastest steps rank only scissions, chosen transfers and desorption, and not additions or most other reverse steps, which may be faster.", "cycle": {"simulation": "rev-vdW-DF2's at 250 °C", "outcome": "self-limited growth, with solid Al2O3 favoured", "its last cycle's balance for each Rh atom, to two figures, without traces but with side reactions, which an endless supply of gas can make huge": "Rh(acac)(CO)2(g) + 0.4 [Al(N(CH3)2)3]2(g) → 0.78 RhAl(s) + 0.23 Rh(s) + CH3CCC(CH3)O(g) + 0.21 HN(CH3)2(g) + 2.1 CH3NCH2(g) + 2 CO(g) + 0.45 H2(g) + H2O(g)", "route": "One closed route along that cycle's net flows, for one unit of RhAl. Others run beside it, so its net reaction needn't be the balance. On balance this route takes up no H2.", "net": {"reaction": "Rh(acac)(CO)2(g) + 1/2 [Al(N(CH3)2)3]2(g) → RhAl(s) + CH3CCC(CH3)O(g) + 1/2 HN(CH3)2(g) + 5/2 CH3NCH2(g) + 2 CO(g) + 1/2 H2(g) + H2O(g)", "electronic energy, and free energy at 200, 300 and 400 °C with each gas at 1 bar, in eV": {"rev-vdW-DF2": [5.78, 0.55, -0.43, -1.4], "r²SCAN+rVV10": [6.27, 1.03, 0.06, -0.91], "optB88-vdW": [6.05, 0.81, -0.16, -1.14], "RPBE": [4.16, -1.08, -2.06, -3.03]}, "agreement": "The functionals disagree on the sign at 300 °C, where they differ by up to 2.12 eV, or 313% of its mean size.", "by_other_methods": {"about": "Enthalpy at 298 K, partly from measurement. The gases and the solid's free atoms are in each method, in Gaussians, with rev-vdW-DF2's vibrations. The atoms condense by their elements' measured enthalpies of sublimation (CRC Handbook, 2000), and a compound forms from its elements in rev-vdW-DF2. It has no spin–orbit coupling, whose lowering of a heavy atom would put deposition further downhill. No rate or simulation uses it. Against the tabulated enthalpies of 12 reductions of gaseous halides and oxides by H₂, the mean absolute error was 0.46 eV (20% of the mean size) in ωB97M-V, 0.55 (23%) in ωB97M(2) and 0.35 (15%) in CCSD(T). So ωB97M-V missed our pass mark (0.5 eV and 15%). On the 26 reactions by which the slabs' methods were checked, the mean absolute error was 0.72 eV (21% of the mean size) in ωB97M-V, 0.85 (25%) in ωB97M(2) and 0.32 (9.4%) in CCSD(T). On the 3 that burn ligands, the mean absolute error was 1.68 eV (2.7% of the mean size) in ωB97M-V, 1.68 (2.7%) in ωB97M(2) and 0.32 (2.1%) in CCSD(T) (on the 1 that gave a value). No scored case had Rh or Ir.", "enthalpy_at_25_°C_eV": {"ωB97M-V": 4.53, "ωB97M(2)": 5.02}}}, "doses": [{"dose": "Rh(acac)(CO)2", "sum": "Rh(acac)(CO)2(g) → Rh(s) + CH3CCC(CH3)O(g) + 2 CO(g) + 1/2 H2(g) + O*", "steps": [{"step": "Rh(acac)(CO)2(g) → Rh(acac)(CO)2*", "rev-vdW-DF2": [-2.77, 0.0, 3.7, 3.7, 3.6], "r²SCAN+rVV10": [-3.21, 0.0, 3.7, 3.7, 3.6], "optB88-vdW": [-2.69, 0.0, 3.7, 3.7, 3.6], "RPBE": [-0.36, 0.0, 0.3, -0.3, -0.7]}, {"step": "Rh(acac)(CO)2* → Rh(CH3C(O)CC(CH3)O)(CO)2* + H*", "note": "In DFT further bonds parted beyond its top.", "rev-vdW-DF2": [-0.35, 0.33, 11.8, 12.2, 12.5], "r²SCAN+rVV10": [-0.24, 0.48, 10.2, 10.9, 11.4], "optB88-vdW": [-0.42, 0.29, 12.3, 12.6, 12.9], "RPBE": [-0.67, 0.02, 13.0, 13.1, 13.1], "bonds_at_the_saddle": "C–H 1.54 Å", "log10_prefactor": 15.1}, {"step": "Rh(CH3C(O)CC(CH3)O)(CO)2* → Rh(CO)2* + CH3C(O)CC(CH3)O*", "rev-vdW-DF2": [-0.54, 0.06, 11.6, 11.7, 11.8], "r²SCAN+rVV10": [-0.61, 0.06, 11.6, 11.7, 11.8], "optB88-vdW": [-0.47, 0.04, 11.8, 11.9, 11.9], "RPBE": [-0.51, 0.06, 11.6, 11.7, 11.8], "bonds_at_the_saddle": "Rh–C 2.31 Å", "log10_prefactor": 12.2}, {"step": "CH3C(O)CC(CH3)O* → CH3CCC(CH3)O* + O*", "rev-vdW-DF2": [-0.23, 0.72, 5.1, 6.3, 7.2], "r²SCAN+rVV10": [-0.25, 0.76, 4.7, 6.1, 7.0], "optB88-vdW": [-0.29, 0.68, 5.6, 6.8, 7.6], "RPBE": [-0.08, 1.01, 2.0, 3.8, 5.1], "bonds_at_the_saddle": "C–O 1.73 Å", "log10_prefactor": 12.7}, {"step": "CH3CCC(CH3)O* → CH3CCC(CH3)O(g)", "rev-vdW-DF2": [2.81, 2.81, -9.7, -4.6, -1.1], "r²SCAN+rVV10": [3.04, 3.04, -12.2, -6.7, -2.8], "optB88-vdW": [2.76, 2.76, -9.3, -4.2, -0.7], "RPBE": [1.44, 1.44, 4.8, 7.4, 9.1], "log10_prefactor": 20.1}, {"step": "Rh(CO)2* → Rh(CO)* + CO*", "rev-vdW-DF2": [0.37, 0.65, 6.3, 7.5, 8.4], "r²SCAN+rVV10": [0.34, 0.61, 6.8, 8.0, 8.8], "optB88-vdW": [0.32, 0.63, 6.5, 7.7, 8.5], "RPBE": [0.16, 0.62, 6.7, 7.8, 8.6], "bonds_at_the_saddle": "Rh–C 2.63 Å", "log10_prefactor": 13.3}, {"step": "Rh(CO)* → Rh* + CO*", "rev-vdW-DF2": [0.17, 0.42, 8.1, 8.8, 9.4], "r²SCAN+rVV10": [0.16, 0.38, 8.6, 9.2, 9.7], "optB88-vdW": [0.18, 0.46, 7.7, 8.5, 9.1], "RPBE": [0.15, 0.56, 6.6, 7.6, 8.4], "bonds_at_the_saddle": "Rh–C 2.50 Å", "log10_prefactor": 12.6}, {"step": "CO* → CO(g)", "times": "2", "rev-vdW-DF2": [1.88, 1.88, -3.6, -0.3, 2.0], "r²SCAN+rVV10": [2.06, 2.06, -5.5, -1.9, 0.7], "optB88-vdW": [1.81, 1.81, -2.9, 0.3, 2.5], "RPBE": [1.52, 1.52, 0.2, 2.9, 4.7], "log10_prefactor": 16.3}, {"step": "2 H* → H2*", "times": "1/2", "rev-vdW-DF2": [0.47, 0.48, 7.8, 8.9, 9.7], "r²SCAN+rVV10": [0.49, 0.49, 7.6, 8.8, 9.6], "optB88-vdW": [0.45, 0.48, 8.0, 9.1, 9.9], "RPBE": [0.43, 0.45, 8.3, 9.3, 10.0], "bonds_at_the_saddle": "H–H 1.18 Å", "log10_prefactor": 13.2}, {"step": "H2* → H2(g)", "times": "1/2", "rev-vdW-DF2": [0.52, 0.52, 9.4, 10.3, 10.9], "r²SCAN+rVV10": [0.71, 0.71, 7.3, 8.5, 9.4], "optB88-vdW": [0.41, 0.41, 10.5, 11.2, 11.6], "RPBE": [0.3, 0.3, 11.7, 12.1, 12.5], "log10_prefactor": 14.8}, {"step": "Rh* → Rh(s)", "reaction_energy_eV": {"rev-vdW-DF2": -1.04, "r²SCAN+rVV10": -1.07, "optB88-vdW": -0.93, "RPBE": -0.76}}]}, {"dose": "Al(N(CH3)2)3", "sum": "1/2 [Al(N(CH3)2)3]2(g) → Al(N(CH3)2)3*", "steps": [{"step": "[Al(N(CH3)2)3]2(g) → 2 Al(N(CH3)2)3*", "times": "1/2", "rev-vdW-DF2": [-3.49, 0.0, 4.7, 4.6, 4.3], "r²SCAN+rVV10": [-3.69, 0.0, 4.7, 4.6, 4.5], "optB88-vdW": [-3.67, 0.0, 4.7, 4.6, 4.5], "RPBE": [-0.82, 0.0, -0.3, -1.8, -3.7]}]}, {"dose": "H2", "sum": "Rh(s) + Al(N(CH3)2)3* + O* → RhAl(s) + 1/2 HN(CH3)2(g) + 5/2 CH3NCH2(g) + H2O(g)", "steps": [{"step": "Al(N(CH3)2)3* → Al(N(CH3)2)2* + N(CH3)2*", "rev-vdW-DF2": [-0.05, 0.59, 7.1, 8.2, 8.9], "r²SCAN+rVV10": [-0.08, 0.61, 6.8, 8.0, 8.8], "optB88-vdW": [0.08, 0.61, 6.8, 7.9, 8.8], "RPBE": [0.06, 0.45, 8.5, 9.4, 10.0], "bonds_at_the_saddle": "Al–N 3.06 Å", "log10_prefactor": 13.3}, {"step": "Al(N(CH3)2)2* → Al(N(CH3)2)* + N(CH3)2*", "rev-vdW-DF2": [0.41, 0.77, 6.1, 7.5, 8.5], "r²SCAN+rVV10": [0.31, 0.7, 6.8, 8.1, 9.0], "optB88-vdW": [0.51, 0.82, 5.6, 7.0, 8.1], "RPBE": [0.2, 0.62, 7.7, 8.8, 9.6], "bonds_at_the_saddle": "Al–N 2.64 Å", "log10_prefactor": 14.3}, {"step": "Al(N(CH3)2)* → Al* + N(CH3)2*", "times": "1/2", "rev-vdW-DF2": [0.8, 1.16, -0.5, 1.6, 3.0], "r²SCAN+rVV10": [0.86, 1.26, -1.6, 0.7, 2.3], "optB88-vdW": [0.84, 1.18, -0.7, 1.4, 2.9], "RPBE": [1.44, 1.75, -6.8, -3.7, -1.4], "bonds_at_the_saddle": "Al–N 2.66 Å", "log10_prefactor": 11.7}, {"step": "N(CH3)2* → CH3NCH2* + H*", "times": "5/2", "rev-vdW-DF2": [-0.07, 0.59, 7.7, 8.6, 9.3], "r²SCAN+rVV10": [-0.07, 0.58, 7.8, 8.7, 9.3], "optB88-vdW": [0.02, 0.69, 6.6, 7.7, 8.5], "RPBE": [0.06, 0.69, 6.6, 7.7, 8.5], "bonds_at_the_saddle": "C–H 1.56 Å", "log10_prefactor": 13.8}, {"step": "Al(N(CH3)2)* + H* → Al* + HN(CH3)2*", "times": "1/2", "note": "Its top is the highest of several saddles.", "rev-vdW-DF2": [0.73, 1.17, -0.1, 2.1, 3.6], "r²SCAN+rVV10": [0.88, 1.31, -1.6, 0.8, 2.5], "optB88-vdW": [0.69, 1.19, -0.3, 1.9, 3.5], "RPBE": [1.07, 1.52, -3.8, -0.9, 1.0], "bonds_at_the_saddle": "Al–N 1.95 Å, N–H 1.48 Å", "log10_prefactor": 12.4}, {"step": "HN(CH3)2* → HN(CH3)2(g)", "times": "1/2", "rev-vdW-DF2": [1.11, 1.11, 5.9, 7.8, 9.0], "r²SCAN+rVV10": [1.21, 1.21, 4.9, 6.9, 8.3], "optB88-vdW": [1.18, 1.18, 5.3, 7.2, 8.6], "RPBE": [0.36, 0.36, 13.0, 13.1, 13.1], "log10_prefactor": 17.6}, {"step": "CH3NCH2* → CH3NCH2(g)", "times": "5/2", "rev-vdW-DF2": [1.34, 1.34, 4.5, 6.8, 8.4], "r²SCAN+rVV10": [1.48, 1.48, 3.0, 5.6, 7.4], "optB88-vdW": [1.32, 1.32, 4.7, 7.0, 8.6], "RPBE": [0.33, 0.33, 13.0, 13.1, 13.1], "log10_prefactor": 18.5}, {"step": "Rh(s) + Al* → RhAl(s)", "reaction_energy_eV": {"rev-vdW-DF2": -1.54, "r²SCAN+rVV10": -1.76, "optB88-vdW": -1.51, "RPBE": -1.76}}, {"step": "H* + O* → OH*", "times": "2", "rev-vdW-DF2": [0.38, 1.21, 0.5, 2.8, 4.3], "r²SCAN+rVV10": [0.43, 1.32, -0.6, 1.8, 3.5], "optB88-vdW": [0.4, 1.25, 0.2, 2.5, 4.1], "RPBE": [0.31, 1.19, 0.8, 3.0, 4.5], "bonds_at_the_saddle": "O–H 1.29 Å", "log10_prefactor": 13.4}, {"step": "2 OH* → H2O* + O*", "rev-vdW-DF2": [0.27, 0.58, 7.2, 8.1, 8.8], "r²SCAN+rVV10": [0.33, 0.67, 6.2, 7.3, 8.1], "optB88-vdW": [0.24, 0.57, 7.3, 8.2, 8.8], "RPBE": [0.06, 0.47, 8.4, 9.1, 9.6], "bonds_at_the_saddle": "O–H 1.19 Å, H–O 1.27 Å", "log10_prefactor": 13.2}, {"step": "H2O* → H2O(g)", "rev-vdW-DF2": [0.53, 0.53, 10.1, 10.9, 11.4], "r²SCAN+rVV10": [0.6, 0.6, 9.4, 10.3, 10.9], "optB88-vdW": [0.55, 0.55, 9.9, 10.7, 11.3], "RPBE": [0.17, 0.17, 13.0, 13.1, 13.1], "log10_prefactor": 15.5}]}]}, "competing_reactions": {"fastest_steps_of_each_reactant_and_ligand": {"Rh(acac)(CO)2*": [{"step": "Rh(acac)(CO)2* → Rh(CH3C(O)CC(CH3)O)(CO)2* + H*", "values": "as above"}, {"step": "Rh(acac)(CO)2* → Rh(CO)2* + acac*", "rev-vdW-DF2": [-0.73, 0.41, 9.6, 10.4, 11.0], "r²SCAN+rVV10": [-0.65, 0.47, 9.0, 9.9, 10.6], "optB88-vdW": [-0.74, 0.24, 11.4, 11.9, 12.3], "RPBE": [-0.79, 0.15, 12.3, 12.7, 12.9], "bonds_at_the_saddle": "Rh–C 3.02 Å", "log10_prefactor": 14.0}, {"step": "Rh(acac)(CO)2* → Rh(acac)(CO)* + CO*", "rev-vdW-DF2": [-0.64, 0.51, 8.6, 9.6, 10.3], "r²SCAN+rVV10": [-0.69, 0.55, 8.2, 9.2, 10.0], "optB88-vdW": [-0.7, 0.46, 9.2, 10.1, 10.7], "RPBE": [-1.01, 0.13, 12.6, 12.9, 13.1], "bonds_at_the_saddle": "Rh–C 3.13 Å", "log10_prefactor": 14.1}, {"step": "Rh(acac)(CO)2* → Rh(acac)(CO)2(g)", "rev-vdW-DF2": [2.77, 2.77, -9.3, -4.2, -0.6], "r²SCAN+rVV10": [3.21, 3.21, -14.0, -8.0, -3.9], "optB88-vdW": [2.69, 2.69, -8.5, -3.5, 0.0], "RPBE": [0.36, 0.36, 13.0, 13.1, 13.1], "log10_prefactor": 20.2}], "Al(N(CH3)2)3*": [{"step": "Al(N(CH3)2)3* → Al(N(CH3)2)2* + N(CH3)2*", "values": "as above"}, {"step": "Al(N(CH3)2)3* → Al(N(CH3)2)3(g)", "rev-vdW-DF2": [2.69, 2.69, -9.0, -4.1, -0.7], "r²SCAN+rVV10": [2.9, 2.9, -11.2, -6.0, -2.3], "optB88-vdW": [2.85, 2.85, -10.7, -5.5, -1.9], "RPBE": [0.83, 0.83, 10.8, 12.2, 13.1], "log10_prefactor": 19.5}], "H2*": [{"step": "H2* → 2 H*", "rev-vdW-DF2": [-0.47, 0.01, 13.0, 13.1, 13.1], "r²SCAN+rVV10": [-0.49, 0.0, 13.0, 13.1, 13.1], "optB88-vdW": [-0.45, 0.03, 13.0, 13.1, 13.1], "RPBE": [-0.43, 0.02, 13.0, 13.1, 13.1], "bonds_at_the_saddle": "H–H 1.18 Å", "log10_prefactor": 13.2}, {"step": "H2* → H2(g)", "values": "as above"}], "acac*": [{"step": "acac* → CH3C(O)CC(CH3)O* + H*", "rev-vdW-DF2": [-0.16, 0.47, 10.0, 10.7, 11.2], "r²SCAN+rVV10": [-0.21, 0.5, 9.7, 10.4, 11.0], "optB88-vdW": [-0.14, 0.45, 10.2, 10.9, 11.4], "RPBE": [-0.39, 0.05, 13.0, 13.1, 13.1], "bonds_at_the_saddle": "C–H 1.57 Å", "log10_prefactor": 14.9}, {"step": "acac* → CH3CCHC(CH3)O* + O*", "rev-vdW-DF2": [-0.1, 0.39, 9.0, 9.7, 10.1], "r²SCAN+rVV10": [-0.17, 0.42, 8.7, 9.4, 9.9], "optB88-vdW": [-0.17, 0.31, 9.9, 10.4, 10.7], "RPBE": [-0.15, 0.47, 8.2, 9.0, 9.5], "bonds_at_the_saddle": "C–O 1.95 Å", "log10_prefactor": 13.1}, {"step": "acac* → CH3C(CH)O* + CH3CO*", "rev-vdW-DF2": [0.08, 0.65, 6.8, 8.0, 8.8], "r²SCAN+rVV10": [-0.03, 0.63, 7.0, 8.2, 9.0], "optB88-vdW": [0.06, 0.62, 7.2, 8.3, 9.0], "RPBE": [-0.17, 0.47, 8.7, 9.5, 10.1], "bonds_at_the_saddle": "C–C 2.08 Å", "log10_prefactor": 13.7}], "CO*": [{"step": "CO* → CO(g)", "values": "as above"}, {"step": "CO* → C* + O*", "rev-vdW-DF2": [1.41, 2.69, -16.0, -11.1, -7.7], "r²SCAN+rVV10": [1.41, 2.88, -17.9, -12.7, -9.0], "optB88-vdW": [1.26, 2.67, -15.8, -10.9, -7.5], "RPBE": [1.98, 3.08, -20.1, -14.5, -10.6], "bonds_at_the_saddle": "C–O 1.78 Å", "log10_prefactor": 12.6}], "N(CH3)2*": [{"step": "N(CH3)2* → CH3NCH2* + H*", "values": "as above"}]}, "the_precursor_alone": {"about": "One dose and purge of the precursor on the clean face at 400 °C, in rev-vdW-DF2's simulation.", "gases_given_off_less_taken_up_per_nm2": {"CO(g)": 15, "Rh(acac)(CO)2(g)": -7.7, "CH3CCC(CH3)O(g)": 7.0, "H2(g)": 5.4, "CH3CCH(g)": 0.042, "C2H2(g)": 0.01, "CH3CHO(g)": 0.0051}, "left_on_each_nm2": {"O*": 8.3, "CCCHCC*": 0.63, "Rh*": 0.52}, "one_of_its_routes": "Rh(acac)(CO)2(g) → Rh(s) + CH3CCC(CH3)O(g) + 2 CO(g) + 1/2 H2(g) + O*", "steps": [{"step": "Rh(acac)(CO)2(g) → Rh(acac)(CO)2*", "values": "as above"}, {"step": "Rh(acac)(CO)2* → Rh(CH3C(O)CC(CH3)O)(CO)2* + H*", "values": "as above"}, {"step": "Rh(CH3C(O)CC(CH3)O)(CO)2* → Rh(CO)2* + CH3C(O)CC(CH3)O*", "values": "as above"}, {"step": "CH3C(O)CC(CH3)O* → CH3CCC(CH3)O* + O*", "values": "as above"}, {"step": "CH3CCC(CH3)O* → CH3CCC(CH3)O(g)", "values": "as above"}, {"step": "Rh(CO)2* → Rh(CO)* + CO*", "values": "as above"}, {"step": "Rh(CO)* → Rh* + CO*", "values": "as above"}, {"step": "CO* → CO(g)", "times": "2", "values": "as above"}, {"step": "2 H* → H2*", "times": "1/2", "values": "as above"}, {"step": "H2* → H2(g)", "times": "1/2", "values": "as above"}, {"step": "Rh* → Rh(s)", "values": "as above"}]}, "by_thermodynamics": {"about": "Each reactant's most favourable overall reaction by itself or with the film, whatever its rate, among the calculated solids and this network's gases, by rev-vdW-DF2's free energy at 300 °C.", "Rh(acac)(CO)2": {"reaction": "8/3 RhAl(s) + Rh(acac)(CO)2(g) → 4/3 Al2O3(s) + 11/3 Rh(s) + 21/4 C(s) + 7/4 CH4(g)", "electronic energy, and free energy at 200, 300 and 400 °C with each gas at 1 bar, in eV": {"rev-vdW-DF2": [-10.55, -10.14, -10.03, -9.92], "r²SCAN+rVV10": [-11.25, -10.84, -10.74, -10.62], "optB88-vdW": [-11.25, -10.84, -10.73, -10.62], "RPBE": [-6.99, -6.58, -6.47, -6.36]}, "agreement": "The functionals agree on the sign at 300 °C, where they differ by up to 4.27 eV, or 45% of its mean size."}, "Al(N(CH3)2)3": {"reaction": "4 RhAl(s) + [Al(N(CH3)2)3]2(g) → 6 AlN(s) + 4 Rh(s) + 3 C(s) + 9 CH4(g)", "electronic energy, and free energy at 200, 300 and 400 °C with each gas at 1 bar, in eV": {"rev-vdW-DF2": [-10.12, -15.53, -16.48, -17.41], "r²SCAN+rVV10": [-10.77, -16.17, -17.12, -18.06], "optB88-vdW": [-11.02, -16.42, -17.38, -18.31], "RPBE": [-9.38, -14.78, -15.74, -16.67]}, "agreement": "The functionals agree on the sign at 300 °C, where they differ by up to 1.64 eV, or 10% of its mean size."}, "H2": "none"}, "decomposition_in_the_gas": {"method": "Single points in Gaussian bases in our DFT code, on PBE0-D3(BJ) structures, for the single steps that a search with the learned potential OrbMol-v2 found likeliest. Saddles have transition-state theory's rates, and bonds that break without one a ceiling, from rejoining at every collision. The rates are for 10 Pa of the vapour in 100 Pa of N2, and are forward ones alone, so less is lost where the products rejoin. Surfaces, chains and routes of several steps aren't counted, and can be far faster. Against 5 measured rates of silanes' and aluminium alkyls' eliminations at high pressure, the rates were off by a mean factor of 18.1 in ωB97M-V, 19.8 in PBE0-D3(BJ) and 86.0 in r²SCAN-D4. As free-energy barriers, in ωB97M-V, 8 differences between them of over 0.2 eV (0.68 on average) were 29% off, and 100% had the right sign. So ωB97M-V missed our pass mark (tenfold, with differences under 50% off and 85% right in sign). No transition metal's rate was checked, nor the slowing at low pressure. These rates aren't in the simulation.", "Rh(acac)(CO)2": {"no_result": "It isn't given here."}, "Al(N(CH3)2)3": {"fastest_at_400_°C": "Al(N(CH3)2)3 → AlH(N(CH3)2)2 + CH3NCH2", "doubts": ["These are the rates of the route through single Al(N(CH3)2)3 alone, and neither the vapour's rate nor a ceiling on it: at 300 °C it's mostly oligomers, which may decompose far faster by themselves.", "Some of these results are doubtful; see the notes after them."], "log10 of the calculated channels' forward rate per second at 200, 300 and 400 °C": {"ωB97M-V": [-10.5, -5.0, -1.2], "PBE0-D3(BJ)": [-9.6, -4.3, -0.5], "r²SCAN-D4": [-8.3, -3.2, 0.4], "ωB97M(2)": [-10.5, -5.0, -1.2], "CCSD(T)": [-10.8, -5.3, -1.4]}, "notes_on_the_results": {"doubts": ["The splitting of Al2(N(CH3)2)6 isn't counted as decomposition. In ωB97M-V, under 0.1% of the formula units in 10 Pa are single Al(N(CH3)2)3 at 100 °C, and 16.8% at 400 °C. The total lacks their reactions with each other, and the oligomers' own channels."]}}, "H2": {"fastest_at_400_°C": "H2 → 2 H", "log10 of a ceiling on the calculated channels' forward rate per second at 200, 300 and 400 °C": {"ωB97M-V": [-39.8, -31.6, -25.8], "PBE0-D3(BJ)": [-38.0, -30.1, -24.5], "r²SCAN-D4": [-39.4, -31.3, -25.6], "ωB97M(2)": [-39.8, -31.6, -25.8], "CCSD(T)": [-40.2, -31.9, -26.1]}}}}, "simulated_growth": {"about": "Simulated every 25 °C. Growth is the metal's atoms a nm² in the last cycle, and counts from 0.15. It's unlimited, as in chemical vapour deposition, if it's over 30 or if a dose of the precursor by itself still deposits over a quarter as much after 200 to 1,900 s of it, on the shared steps, which lack any traps or routes that this cycle's add. That deposit may then still be changing, by tenfold or more. What one reactant deposits otherwise is named at about that share, and etching is a net loss of the metal. Such rates assume an endless supply of gas. Self-limited growth needn't be saturated, since the cycle may clear the residues that stop a reactant by itself. A window is where growth is self-limited, the metal's share of the deposit is within 9 at.% of the film's, the precursor doesn't go on depositing with its residues, and no foreign solid is named. One is named only if it's favoured at the end of every dose (in unlimited growth, of the precursor's), among the elements and the incomplete set of compounds, nearly all binary, that were calculated. The face also has to hold over one atom a nm² of each of its foreign elements, even if only in whole ligands, so a solid may be favoured within a window too. Of several, the one that gains most for each of its atoms is named, though another may be more stable. Where the cycles swing, and no solid passes that test in all of them, one that passes it in over half of them is named. Wherever growth passed those tests as self-limited, up to five cycles were also run with the precursor's dose 100 times as long, and likewise with that of any co-reactant with Al or Zn. The precursor's part of a deposit is its metal, and that co-reactant's is all the rest. Unless that part was then under 4.5 atoms a nm², or under 7.5 times the usual growth, whole runs followed with the dose 10 and 100 times as long, and one that swings gives its mean. A rise from one length to the next is steep if each usual dose's length adds over 0.15 atoms a nm², and over a quarter of the usual growth. Growth doesn't count as self-limited where that part passes 45 atoms a nm² (80 for the precursor on a metal, with a co-reactant of Si or B, or with one of Al or Zn where the precursor alone deposits under 0.15) with or after a steep rise, even if it then levels off. Where the hundredfold dose gave under 45, but over 13.5 and over 22.5 times the usual growth, a dose 1,000 times as long was run too, which counts only if its own rise is steep. All those runs start from the clean face, which a longer dose can poison sooner, so a rise can be missed. The amounts are given up to 400 °C, and not for the further runs. All four functionals put every checked deposition from a halide, a carbonyl or RuO4 too far uphill, by about half of its enthalpy's mean size, so a lack of growth, or etching, may be false even where they agree.", "doubt": "The precursor's carbon has no sink in the model's main runs, so any that stays shuts the face, and limits the growth by assumption. A lack of deposition by the precursor alone, or a window's upper end, is therefore no sign that it's stable. In the other limit, if its carbon can also become graphite with no barrier, which may be too easy, the precursor alone still stops up to 650 °C in rev-vdW-DF2. Other residues, or fragments that don't reach bare C, can still shut the face, so that is no sign of stability either. At 325 to 400 °C in rev-vdW-DF2; 200 to 225 and 325 to 400 °C in r²SCAN+rVV10 the cycles don't settle, but swing, and their mean is given. Such swings need the model's uniform layer, and may not be real. In rev-vdW-DF2 at 400 °C a dose converts or removes nearly all of the main solid in the one layer within reach, so with a deeper reach it might go on. Near or below the simulated amounts of O*, DFT's layers rebuild the face or react, so their saturation is unsure, and a real face may go on reacting.", "rev-vdW-DF2": {"outcomes": {"50 °C": "no growth of RhAl, with solid Al2O3 favoured", "75 to 100 °C": "self-limited growth, off the film's composition, with solid Al2O3 favoured", "125 °C": "self-limited growth, with solid Al2O3 favoured", "150 to 200 °C": "self-limited growth, off the film's composition, with solid Al2O3 favoured", "225 to 250 °C": "self-limited growth, with solid Al2O3 favoured", "275 to 300 °C": "self-limited growth, off the film's composition, with solid Al2O3 favoured", "325 to 375 °C": "self-limited growth, with solid Al2O3 favoured", "400 °C": "self-limited growth, with solid Al2O3 favoured; a dose converts or removes nearly all of the main solid within reach, so the amounts may depend on that assumed depth", "425 to 500 °C": "self-limited growth, off the film's composition, with solid Al2O3 favoured; a dose converts or removes nearly all of the main solid within reach, so the amounts may depend on that assumed depth", "525 °C": "growth, off the film's composition, with solid Al2O3 favoured; a dose converts or removes nearly all of the main solid within reach, so the amounts may depend on that assumed depth; the deposit rises steeply with a longer dose of Al(N(CH3)2)3, to several layers", "550 °C": "growth, off the film's composition; the deposit rises steeply with a longer dose of Al(N(CH3)2)3, to several layers", "575 to 650 °C": "the cycles deposit an excess of the co-reactant's metal, off the film's composition; a dose converts or removes nearly all of the main solid within reach, so the amounts may depend on that assumed depth"}, "°C": [100, 150, 200, 250, 300, 350, 400], "Rh in a cycle": [0.58, 2.0, 5.3, 2.2, 3.2, 6.0, 6.0], "Al in a cycle": [0.007, 0, 0.064, 1.7, 1.8, 5.2, 7.2], "Rh from the precursor alone, with no sink for its carbon": [0.017, 0, 0, 0, 0, 0, 0], "Rh from the precursor alone, if its residues can form solids, and its carbon graphite, with no barrier": [0.017, 0, 0, 0, 0, 0, 0], "where_the_layer_swings_from_cycle_to_cycle_so_that_the_last_ones'_mean_is_given": "325 to 550 °C", "C left in broken ligands by its first dose": [5.4, 0.041, 0.087, 0.13, 0.28, 0.78, 3.2], "at_50_°C_where_the_cycles_give_no_growth": {"left_on_each_nm2": {"Al(N(CH3)2)*": 2.8, "Rh(CO)2*": 2.7, "O*": 1.1, "H*": 0.99}, "most_limiting_step": "Rh(CO)* → Rh* + CO*, in the dose and purge of Al(N(CH3)2)3. Its barrier on the bare face is 0.42 eV. Made ten times faster both ways, it raises the growth a few cycles later from 0.016 to 0.037, the most of 3 tried that pile up no residue. Over the last 20 of 200 more cycles the mean growth is 0.038 with that haste, and 0.017 without. It makes a bare adatom, which real growth may not need."}}, "r²SCAN+rVV10": {"outcomes": {"50 to 125 °C": "no growth of RhAl, with solid Al2O3 favoured", "150 to 250 °C": "self-limited growth, off the film's composition, with solid Al2O3 favoured", "275 to 450 °C": "self-limited growth, with solid Al2O3 favoured", "475 °C": "self-limited growth, with solid Al2O3 favoured; a dose converts or removes nearly all of the main solid within reach, so the amounts may depend on that assumed depth", "500 to 550 °C": "self-limited growth, off the film's composition, with solid Al2O3 favoured; a dose converts or removes nearly all of the main solid within reach, so the amounts may depend on that assumed depth", "575 to 600 °C": "self-limited growth, off the film's composition; a dose converts or removes nearly all of the main solid within reach, so the amounts may depend on that assumed depth", "625 to 650 °C": "self-limited growth, off the film's composition"}, "°C": [100, 150, 200, 250, 300, 350, 400], "Rh in a cycle": [0.016, 0.23, 3.9, 4.8, 2.7, 4.3, 6.0], "Al in a cycle": [0, 0.047, 0, 1.7, 2.7, 4.3, 7.4], "Rh from the precursor alone, with no sink for its carbon": [0.0072, 0, 0, 0, 0, 0, 0], "Rh from the precursor alone, if its residues can form solids, and its carbon graphite, with no barrier": [0.0072, 0, 0, 0, 0, 0, 0], "still_changing_in_the_last_cycle": "75 to 100 °C", "earlier_cycles_that_did_grow_where_the_last_doesn't,_if_ten_or_more": {"100 °C": 23}, "where_the_layer_swings_from_cycle_to_cycle_so_that_the_last_ones'_mean_is_given": "200 to 225, 275 and 325 to 550 °C", "C left in broken ligands by its first dose": [7.5, 1.1, 0.06, 0.11, 0.3, 0.86, 2.3], "at_125_°C_where_the_cycles_give_no_growth": {"left_on_each_nm2": {"O*": 9.8, "Al(N(CH3)2)*": 4.4, "H*": 0.9}, "most_limiting_step": "H* + O* → OH*, in the dose and purge of H2. Its barrier on the bare face is 1.32 eV. Made ten times faster both ways, it raises the growth a few cycles later from 0.056 to 0.09, the most of 18 tried that pile up no residue. Over the last 20 of 200 more cycles the mean growth is 0.091 with that haste, and 0.056 without."}}, "optB88-vdW": {"outcomes": {"50 °C": "no growth of RhAl, with solid Al2O3 favoured", "75 °C": "self-limited growth, off the film's composition, with solid Al2O3 favoured", "100 °C": "self-limited growth, with solid Al2O3 favoured", "125 °C": "self-limited growth, off the film's composition, with solid Al2O3 favoured", "150 to 200 °C": "no growth of RhAl, with solid Al2O3 favoured", "225 °C": "self-limited growth, off the film's composition, with solid Al2O3 favoured", "250 to 275 °C": "no growth of RhAl, with solid Al2O3 favoured", "300 to 325 °C": "self-limited growth, off the film's composition, with solid Al2O3 favoured", "350 to 500 °C": "self-limited growth, with solid Al2O3 favoured", "525 to 575 °C": "self-limited growth, off the film's composition, with solid Al2O3 favoured; a dose converts or removes nearly all of the main solid within reach, so the amounts may depend on that assumed depth", "600 to 650 °C": "the cycles deposit an excess of the co-reactant's metal, off the film's composition, with solid Al2O3 favoured; a dose converts or removes nearly all of the main solid within reach, so the amounts may depend on that assumed depth"}, "°C": [100, 150, 200, 250, 300, 350, 400], "Rh in a cycle": [0.42, 0.015, 0.044, 0.079, 0.25, 0.99, 1.8], "Al in a cycle": [0.42, 0, 0, 0, 0.62, 0.99, 1.8], "Rh from the precursor alone, with no sink for its carbon": [0, 0, 0, 0, 0, 0, 0], "Rh from the precursor alone, if its residues can form solids, and its carbon graphite, with no barrier": [0, 0, 0, 0, 0, 0, 0], "still_changing_in_the_last_cycle": "125 °C", "earlier_cycles_that_did_grow_where_the_last_doesn't,_if_ten_or_more": {"150 °C": 17, "175 °C": 14, "200 °C": 18, "250 °C": 37, "275 °C": 17}, "where_the_layer_swings_from_cycle_to_cycle_so_that_the_last_ones'_mean_is_given": "525 to 650 °C", "C left in broken ligands by its first dose": [7.1, 0.37, 0.37, 0.39, 0.71, 2.0, 5.4], "at_50_°C_where_the_cycles_give_no_growth": {"left_on_each_nm2": {"Rh(CO)2*": 2.7, "O*": 2.1, "Al(N(CH3)2)3*": 1.3, "Al(N(CH3)2)2*": 0.47}, "most_limiting_step": "Rh(CO)* → Rh* + CO*, in the dose and purge of Al(N(CH3)2)3. Its barrier on the bare face is 0.46 eV. Made ten times faster both ways, it raises the growth a few cycles later from 0.042 to 0.12, the most of 13 tried that pile up no residue. Over the last 20 of 200 more cycles the mean growth is 0.12 with that haste, and 0.042 without. It makes a bare adatom, which real growth may not need."}}, "RPBE": {"°C": [100, 150, 200, 250, 300, 350, 400], "Rh in a cycle": [0.036, 0.0081, 0.0093, 0.022, 0.065, 0.21, 0.6], "Al in a cycle": [0, 0, 0, 0.021, 0.068, 0.39, 1.2], "Rh from the precursor alone, with no sink for its carbon": [0.022, 0.008, 0.0077, 0.008, 0.0085, 0.0093, 0.01], "Rh from the precursor alone, if its residues can form solids, and its carbon graphite, with no barrier": [0.022, 0.008, 0.0077, 0.008, 0.0085, 0.0093, 0.01], "earlier_cycles_that_did_grow_where_the_last_doesn't,_if_ten_or_more": {"300 °C": 10}, "C left in broken ligands by its first dose": [2.8, 0, 0, 0, 0, 0, 0], "at_325_°C_where_the_cycles_give_no_growth": {"left_on_each_nm2": {"Al*": 6.0, "O*": 3.9, "Al(N(CH3)2)*": 3.9}, "most_limiting_step": "OH* + H* → H2O*, in the dose and purge of H2. Its barrier on the bare face is 1.00 eV. Made ten times faster both ways, it raises the growth a few cycles later from 0.12 to 0.92, the most of 27 tried that pile up no residue. Over the last 20 of 200 more cycles the mean growth is 0.92 with that haste, and 0.12 without."}}, "rev-vdW-DF2, if every adsorbate crowds every other": {"50 to 175 °C": "no growth of RhAl, with solid Al2O3 favoured", "200 to 475 °C": "self-limited growth, off the film's composition, with solid Al2O3 favoured", "500 to 650 °C": "self-limited growth, off the film's composition"}}, "one_simulated_cycle": {"about": "Cycle 59 of rev-vdW-DF2's simulation at 250 °C, on each nm². Only the largest amounts are given.", "doses": [{"dose": "Rh(acac)(CO)2", "gases_given_off_less_taken_up": {"CO(g)": 4.5, "Rh(acac)(CO)2(g)": -2.2, "CH3CCC(CH3)O(g)": 2.2, "H2(g)": 1.1}, "left_after_its_purge": {"O*": 9.9, "Rh*": 0.16}, "change_in_solids": {"Rh(s)": 2.2}}, {"dose": "Al(N(CH3)2)3", "gases_given_off_less_taken_up": {"[Al(N(CH3)2)3]2(g)": -0.89, "CH3NCH2(g)": 0.35, "H2(g)": 0.18, "Al(N(CH3)2)3(g)": 0.032}, "left_after_its_purge": {"O*": 9.9, "Al(N(CH3)2)3*": 1.4, "Al(N(CH3)2)2*": 0.3, "Rh*": 0.16}, "change_in_solids": {}}, {"dose": "H2", "gases_given_off_less_taken_up": {"CH3NCH2(g)": 4.4, "H2O(g)": 2.2, "HN(CH3)2(g)": 0.47, "H2(g)": -0.28, "HCN(g)": 0.0084, "CH4(g)": 0.0084}, "left_after_its_purge": {"O*": 7.7, "Rh*": 0.15}, "change_in_solids": {"RhAl(s)": 1.7, "Rh(s)": -1.7}}]}, "simulated_window_up_to_400_°C": {"rev-vdW-DF2": "none", "r²SCAN+rVV10": "none", "optB88-vdW": "none", "RPBE": "none", "agreement": "No functional has one.", "rev-vdW-DF2, if every adsorbate crowds every other": "none", "self-limited growth, without the window's other conditions": {"rev-vdW-DF2": "75 to 400 °C", "r²SCAN+rVV10": "150 to 400 °C", "optB88-vdW": "75 to 125, 225 and 300 to 400 °C", "RPBE": "350 to 400 °C"}}}